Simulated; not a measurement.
{"film": "amorphous In–Ga–Zn oxide (In:Ga:Zn = 1:3:2)", "defect": "an oxygen vacancy", "method": "Plane-wave PAW DFT in VASP 6.6.1, with the potentials In_d, Ga_d_GW, Zn, O and H, at 450 eV, in a periodic amorphous cell of about 72 metal atoms, made self-consistent at the one k-point (¼, ¼, ¼). Each run begins with a rough one in PBEsol, which in a charged cell gives a BRMIX warning, as it starts from neutral atoms. Every run is a single point at a structure that r²SCAN relaxed in our DFT code, in a cell that a learned potential had quenched. A defect's structure is a minimum from a search about one site. It needn't be the lowest there, nor its charge the stable one. The cell has one defect for about 100 O, and a uniform background cancels any charge. Its O are matched to the perfect film's by the least movement, which also names any vacant site, and a distance from the defect is from the nearest of that site and its H. r²SCAN and LAK are meta-GGAs, and HSE06 is a screened hybrid. A quadrupole coupling, as NMR sees it, is C_Q = eQV_zz/h, where V_zz is the largest principal value in size of the electric field gradient at the nucleus, with the atoms at rest and no spin. η is that tensor's asymmetry, from 0 to 1, and near 1 the sign of C_Q means little. Q is 2.85783 for ²H, −25.58 for ¹⁷O, 772 for ¹¹⁵In, 107 for ⁷¹Ga and 122 for ⁶⁷Zn, in mb (Pyykkö, Mol. Phys. 116, 1328, 2018), the last good to 8%. The cores are frozen, so their polarisation is left out. The atoms described are any H, any hydroxyl's O, the nearest metal to any H on metal and, where electrons are trapped, the nearby metal or pair of metals whose spheres gain most s electrons in r²SCAN. Beside an H, those must also match the metals that hold the electrons in our DFT code. If that leaves no O or no metal, the most changed one is added, which is that within 4 Å whose 1s level the defect moves most, up or down. In, Ga and Zn count as bonded to O within 2.65, 2.35 and 2.5 Å, and to H within 2.45, 2.2 and 2.25, and H to O within 1.3.", "film's_making": "The film is modelled by 8 cubic, periodic and stoichiometric cells of 168 atoms, with no surface and no hydrogen of their own. A learned potential cooled each from a melt, at 10 K/ps from 1,900 to 700 K, at no pressure. r²SCAN relaxed the cells to zero pressure, though a cube keeps a shear stress of about 1 GPa, and aged them: it put a vacancy (neutral, and +2) or a proton at each O, or a hydride beside each metal atom, relaxed, undid that and relaxed again, and kept any form that was over 0.04 eV lower with no O–O or metal–metal bond. A wider search can still find lower ones. A sputtered or ALD film isn't made so, and its structure may differ.", "known_errors": "Against PySCF's r²SCAN with all electrons in 11 small molecules, the gradients at In, Ga and Zn were on average 10 to 12% too small with the usual potentials, and 2 to 4% with semicore ones, which free the next s and p shells. With either they were about 4% too small at O, and 3% too large at H. In four cells of amorphous InGaZnO₄, semicore potentials raised In's by 10%, Ga's by 9% and Zn's by 4%. No value here is corrected for that. In five defects' cells with the usual potentials, a cutoff of 600 eV or four k-points moved an element's in r²SCAN by under 1% on average. No larger cell was tried, and no second code has repeated a film.", "lab_check": "Against seven measured couplings of Zn, Ga and O in crystalline oxides and hydroxides, r²SCAN's median miss was 20%, which misses our bar of 15%, LAK's 20% and HSE06's 18%. r²SCAN's were 20 to 26% too small at three Ga, 43% at the one Zn, and up to 17% too large at three O. With semicore potentials, which we tried afterwards, its median miss was 18%. We found none at In or H, or in a film.", "series": "Quadrupole couplings: oxygen vacancies in amorphous In–Ga–Zn oxide (In:Ga:Zn = 1:3:2)", "cell": {"name": "cell 7, site 155", "atoms_with_no_defect": "In12 Ga36 Zn24 O96", "side_Å": 12.93, "film's_density_g/cm³": 5.48}, "charge": "+2", "metals_about_the_vacant_site_in_the_perfect_film": "Ga3Zn", "atoms_within_4_Å_of_the_defect_or_described_below,_by_their_numbers_in_this_cell,_xyz_in_Å": "the vacant site: 0.00 0.00 0.00; O 141: -1.75 1.02 0.44; Ga 31: -0.76 1.67 -0.97; O 94: 1.12 1.45 -1.18; Ga 34: -1.46 -0.29 1.77; Ga 12: -0.54 -2.20 -0.58; Zn 68: 2.21 -0.14 -0.79; O 152: 1.25 -1.92 -0.75; O 79: -1.68 -1.85 0.86; O 92: 0.13 -0.36 2.70; O 163: -1.53 -1.38 -1.94; O 119: 2.60 -0.74 1.08; Ga 40: 1.87 0.54 2.30; Zn 71: 1.47 2.93 0.28; O 127: -0.44 3.33 -0.21; O 147: -1.09 1.74 -2.75; Ga 30: 2.25 -2.63 0.88; O 131: 2.82 1.87 1.18; O 99: 0.93 2.07 2.81; O 150: 0.73 -3.17 1.78", "about_this_form": ["A wider search in r²SCAN has since found a lower form at this site and charge."], "nuclei": [{"nucleus": "¹⁷O of atom 94", "is": "the most changed O within 4 Å", "neighbours_(and_how_many_O_each_metal_has)": "Ga at 1.91 Å (4 O), Zn at 1.96 Å (4 O), Zn at 2.11 Å (4 O), In at 2.20 Å (5 O)", "from_the_defect_Å": 2.18, "in_the_perfect_film": "Zn at 1.98 Å (4 O), Zn at 2.02 Å (5 O), Ga at 2.03 Å (5 O), In at 2.07 Å (4 O)", "moved_from_there_Å": 0.44, "in_the_perfect_film_in_r²SCAN": {"C_Q_MHz": -1.83, "η": 1.0}, "C_Q_MHz": {"r²SCAN": -2.4, "LAK": -2.39, "HSE06": -2.46}, "η": {"r²SCAN": 0.81, "LAK": 0.69, "HSE06": 0.89}}, {"nucleus": "⁷¹Ga of atom 31", "is": "the most changed metal within 4 Å", "neighbours": "O at 1.80, 1.85, 1.85 and 1.91 Å; nearest metal Zn at 2.85 Å", "from_the_defect_Å": 2.08, "in_the_perfect_film": "O at 1.84, 1.88, 1.90, 2.03 and 2.09 Å; nearest metal Zn at 2.81 Å", "moved_from_there_Å": 0.25, "in_the_perfect_film_in_r²SCAN": {"C_Q_MHz": 16.3, "η": 0.91}, "C_Q_MHz": {"r²SCAN": -21.8, "LAK": -21.8, "HSE06": -22.7}, "η": {"r²SCAN": 0.96, "LAK": 0.96, "HSE06": 0.94}}], "other_atoms_within_4_Å": {"columns": "the atom (and its neighbours), its distance from the defect in Å, C_Q in MHz in the perfect film in r²SCAN, the same here in r²SCAN, LAK and HSE06, and η here in r²SCAN", "rows": ["O 141 (InGa2, was InGa2Zn) 2.08 1.69 5.47 5.13 5.69 0.52", "Ga 34 (4 O, was 5 O) 2.31 5.5 14.4 14.4 15.0 0.64", "Ga 12 (4 O, was 5 O) 2.34 -18.2 18.3 18.3 18.9 0.94", "Zn 68 (4 O, was 5 O) 2.35 24.5 18.8 19.2 19.4 0.72", "O 152 (Ga2Zn, was Ga3Zn) 2.42 -1.90 -3.25 -3.10 -3.37 0.96", "O 79 (Ga2Zn) 2.64 3.91 5.12 4.85 5.26 0.17", "O 92 (Ga2Zn2) 2.72 2.43 2.72 2.61 2.82 0.87", "O 163 (InGa2) 2.83 5.26 5.54 5.15 5.77 0.23", "O 119 (InGa2Zn) 2.91 -2.10 -2.16 -2.10 -2.22 0.68", "Ga 40 (5 O) 3.01 -20.4 -20.7 -20.8 -21.5 0.16", "Zn 71 (4 O) 3.29 43.2 46.9 47.8 46.9 0.17", "O 127 (Ga2Zn2) 3.36 -2.02 0.70 0.63 0.78 0.28", "O 147 (In2Ga2, was InGa2) 3.43 5.00 3.86 3.67 3.99 0.53", "Ga 30 (5 O) 3.57 5.2 -5.3 -5.3 -5.5 0.76", "O 131 (InGa2Zn) 3.58 2.97 3.47 3.32 3.52 0.43", "O 99 (InGaZn) 3.61 3.55 2.62 2.40 2.78 0.63", "O 150 (Ga2Zn) 3.71 5.44 5.76 5.44 5.92 0.54"]}, "run_times": ["r²SCAN ground state, with core levels and field gradients, in VASP, 2 runs (167 to 168 atoms): 778 to 836 s each on 16 vCPUs (AMD EPYC, Intel Xeon).", "LAK ground state, with core levels and field gradients, in VASP (167 atoms): 792 s on 16 vCPUs (AMD EPYC).", "HSE06 ground state, with core levels and field gradients, in VASP (167 atoms): 3,208 s on 16 vCPUs (AMD EPYC)."]}